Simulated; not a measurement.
{"formula": "Ba3Zn3(TeO6)(PO4)2", "space_group": "P321", "property": "electric field gradients and quadrupole couplings", "method": {"name": "r²SCAN", "program": "dft", "known_error": "In our tests on 74 crystals, 83 quadrupole couplings of various elements lay typically 10% from the measured ones, and within 25% four times in five, though small ones can be far off."}, "notes": ["The gradients are for atoms at rest. Vzz is the tensor's principal value of largest size. A coupling is the size of eQVzz/h, for the isotope's tabulated quadrupole moment Q (Stone, IAEA, INDC(NDS)-0833, 2021). A site's number counts its element's sites in the structure's order.", "Spin–orbit coupling is left out, which can move the gradients at and beside Te. In our tests it moved some heavy elements' by next to nothing, and Bi's in Bi₂Se₃ by over half.", "The remaining notes are on the crystal's structure and ground state.", "The gap in r²SCAN is typically 20 to 30% too narrow, by our tests."], "values": {"sites": {"Ba": {"Vzz_1e21_V_per_m2": 4.93, "asymmetry": 0.78, "isotope": "137Ba", "quadrupole_coupling_size_MHz": 28.1, "highest_NQR_line_MHz": 15.4}, "Zn": {"Vzz_1e21_V_per_m2": -9.27, "asymmetry": 0.16, "Vzz_axis": "at 20° to its shortest bond (to O)", "isotope": "67Zn", "quadrupole_coupling_size_MHz": 27.3, "highest_NQR_line_MHz": 8.16}, "P": {"Vzz_1e21_V_per_m2": -1.08, "asymmetry": 0.0}, "Te": {"Vzz_1e21_V_per_m2": -1.55, "asymmetry": 0.0}, "O1": {"Vzz_1e21_V_per_m2": 8.07, "asymmetry": 0.0, "isotope": "17O", "quadrupole_coupling_size_MHz": 4.99, "highest_NQR_line_MHz": 1.5}, "O2": {"Vzz_1e21_V_per_m2": 10.4, "asymmetry": 0.48, "isotope": "17O", "quadrupole_coupling_size_MHz": 6.44, "highest_NQR_line_MHz": 1.86}, "O3": {"Vzz_1e21_V_per_m2": 8.72, "asymmetry": 0.26, "isotope": "17O", "quadrupole_coupling_size_MHz": 5.4, "highest_NQR_line_MHz": 1.6}}}, "structure": {"cell": {"a": 8.485, "c": 5.296}, "sites": [["Ba", "3e", 0.438, 0, 0], ["Zn", "3f", 0.7656, 0, 0.5], ["P", "2d", "1/3", "2/3", 0.5351], ["Te", "1a", 0, 0, 0], ["O", "2d", "1/3", "2/3", 0.2464], ["O", "6g", 0.0983, 0.2164, 0.207], ["O", "6g", 0.188, 0.7072, 0.645]], "relaxed_in": "r²SCAN", "starting_structure": "a measured one from the Crystallography Open Database"}, "ground_state": {"method": "r²SCAN", "program": "dft", "energy_above_hull_meV_per_atom": 0, "magnetic_order": "none"}, "run_times": {"this_property": ["r²SCAN single point with electric field gradients (23 atoms, 144 k-points): 21 s on 4 vCPUs (AMD EPYC)."]}}